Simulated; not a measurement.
{"material": "Pb on AlP(001)", "family": "semiconductors under one contact", "design": {"semiconductor": "AlP", "face": "(001)", "contact": "Pb"}, "name": "Pb on AlP(001)", "semiconductor": "AlP", "semiconductor_face": "(001)", "contact": "Pb", "contact_structure": "fcc", "contact_space_group": "Fm-3m", "spin": "none, so any magnetic order is left out", "terminating_element": null, "segregated_element": null, "method": "Periodic cells of alternating semiconductor and contact, each with two interfaces and its own orientation of the contact, which takes the strain. The learned potential PET-MAD chose each cell's endings and arrangement. Our DFT code then relaxed all but the semiconductor's middle in r²SCAN (PAW, 480 eV). A barrier joins r²SCAN's Fermi level to the bulk's HSE06 band edges through the electrostatic potential in that middle, with spin–orbit coupling in the valence edge. It and the interface energy are means of the cell's two interfaces. The interface energy is against the bulk semiconductor and the strained contact, whose strain energy is the learned potential's, at the chemical potentials given, which are in the middle of any range that is left free, and against the pure element for any added atoms. That with no reservoir has each cell at the potentials that favour it least, of those that the two crystals allow. A relaxation has settled once its forces are under 0.12 eV/Å and the next step promises under 0.03 eV, or once they are under 0.35 eV/Å and two steps have gained under 0.03 eV.", "check_against_measurements": {"summary": "The calculated electron barriers were compared with 84 published values, for cleanly laid metals and a few silicides on 16 semiconductors, and their difference between two semiconductors under one contact was 0.42 eV off (root mean square), or 0.38 eV without two partly finished cases. Diamond, SiC, GaN and ZnO were then set aside, as their barriers had been 0.6 to 1.2 eV off in separate checks of changing the contact, and on the other eleven it was 0.30 eV off, against 0.58 eV for predicting none, with barriers that were 0.16 eV too low on average, and nearly 0.4 eV on ZnS, ZnTe and CdTe. The difference between two contacts on one III–V crystal was worse than predicting none, and so was that between two nitrides or other such compounds on Si or Ge. On Ge, counting a later comparison, six of the seven contacts that were calculated under 0.35 eV measure 0.49 to 0.60. The ordered alloys, InAs, GaSb, AlSb, AlP, BP, BAs, BeTe, CdSe, the polar faces of CdS, compound contacts on any of these but Si and Ge, hole barriers, interface energies and the effect of changing the face are unchecked.", "properties": {"electron barrier": {"bar": "missed, with an error in a change of 0.42 eV, against a bar of 0.40 and 1.50 for predicting no change, once two partly finished cases are counted", "least_change_taken_as_resolved": "0.45 eV"}}, "failed": {"a barrier's change between two contacts on one III–V crystal": "an error in a change of 0.22 eV, against a bar of 0.40 and 0.17 for predicting no change", "a barrier's change between two nitrides or other such compounds on Si or Ge": "an error in a change of 0.36 eV, against a bar of 0.40 and 0.26 for predicting no change"}}, "notes": ["every interface is clean and at 0 K; the search lets the outer 3 to 4 Å of each crystal mix, which for a reactive metal can take up most or all of the contact, as that may be only 11 Å thick", "the search is short and can miss the lowest arrangement, and the barriers have no image lowering or band bending", "the k-mesh is shifted to leave out the zone's centre, so states at a band's very edge aren't sampled; a negative barrier means that the Fermi level lies in the band, and its size is rough", "VASP supplied the band edges' small steps from the k-mesh to the true extrema, and the spin–orbit shift"], "caution": "Some of these results are doubtful; see the notes after them.", "electron_barrier_eV": 1.01, "hole_barrier_eV": 1.25, "hse06_band_gap_eV": 2.26, "interface_energy_J_per_m2": 0.89, "interface_energy_with_no_reservoir_J_per_m2": 1.25, "values_are": "means over the cells", "cells_without_a_result": 0, "barrier_standard_error_eV": 0.2, "barrier_standard_error_is": "from these cells' scatter", "chemical_potentials_against_the_elements_eV": {"Al": -0.75, "P": -0.75, "Pb": 0.0}, "cells": [{"contact_face": "(100)", "contact_strains_percent": [-2.1, -2.1], "area_angstrom2": 59.9, "formula": "Al32P36Pb30", "electron_barrier_eV": 1.29, "hole_barrier_eV": 0.97, "interface_energy_J_per_m2": 0.84, "k_mesh": [4, 4, 1], "largest_force_eV_per_angstrom": 0.084, "relaxation_settled": true, "thickest_mixed_layer_angstrom": 0.0, "contact_atoms": 30, "contact_atoms_over_3.6_angstrom_from_the_semiconductors": 22, "structure_from_the_learned_potential": {"lattice_angstrom": [[7.738, 0.0, 0.0], [0.0, 7.738, 0.0], [0.386, -2.722, 40.566]], "species": ["Pb", "Pb", "Pb", "Pb", "Pb", "Pb", "Pb", "Pb", "Pb", "Pb", "P", "P", "P", "P", "Al", "Al", "Al", "Al", "P", "P", "P", "P", "Al", "Al", "Al", "Al", "P", "P", "P", "P", "Al", "Al", "Al", "Al", "P", "P", "P", "P", "Al", "Al", "Al", "Al", "P", "P", "P", "P", "Al", "Al", "Al", "Al", "P", "P", "P", "P", "Al", "Al", "Al", "Al", "P", "P", "P", "P", "Al", "Al", "Al", "Al", "P", "P", "P", "P", "Al", "Al", "Al", "Al", "P", "P", "P", "P", "Pb", "Pb", "Pb", "Pb", "Pb", "Pb", "Pb", "Pb", "Pb", "Pb", "Pb", "Pb", "Pb", "Pb", "Pb", "Pb", "Pb", "Pb", "Pb", "Pb"], "cartesian_positions_angstrom": [[5.811, 1.939, -15.796], [7.324, 6.589, -15.811], [1.144, 3.404, -15.736], [4.303, 5.022, -15.79], [2.747, 0.472, -15.74], [1.936, 5.813, -13.532], [7.382, 3.877, -12.09], [4.229, 7.725, -12.084], [4.179, 3.87, -12.078], [7.427, 7.732, -12.078], [3.879, 1.923, -10.27], [-0.006, 1.946, -10.273], [3.916, 5.802, -10.249], [7.69, 5.801, -10.25], [1.934, 5.804, -8.954], [1.936, 1.934, -8.933], [5.806, 1.936, -8.897], [5.803, 5.804, -8.853], [1.934, 7.734, -7.557], [1.935, 3.874, -7.558], [5.805, 0.011, -7.512], [5.804, 3.86, -7.512], [3.861, 3.868, -6.161], [3.862, 0.002, -6.162], [0.009, 3.868, -6.162], [0.009, 0.002, -6.161], [3.869, 5.804, -4.788], [3.869, 1.935, -4.788], [0.0, 5.804, -4.788], [0.0, 1.935, -4.788], [5.804, 1.935, -3.42], [5.804, 5.804, -3.42], [1.935, 1.935, -3.42], [1.935, 5.804, -3.42], [5.804, 3.869, -2.052], [5.804, 0.0, -2.052], [1.935, 3.869, -2.052], [1.935, 0.0, -2.052], [0.0, 0.0, -0.684], [0.0, 3.869, -0.684], [3.869, 0.0, -0.684], [3.869, 3.869, -0.684], [0.0, 1.935, 0.684], [0.0, 5.804, 0.684], [3.869, 1.935, 0.684], [3.869, 5.804, 0.684], [1.935, 5.804, 2.052], [1.935, 1.935, 2.052], [5.804, 5.804, 2.052], [5.804, 1.935, 2.052], [1.935, 0.0, 3.42], [1.935, 3.869, 3.42], [5.804, 0.0, 3.42], [5.804, 3.869, 3.42], [3.869, 3.869, 4.788], [3.869, 0.0, 4.788], [7.738, 3.869, 4.788], [7.738, 0.0, 4.788], [3.869, 5.798, 6.154], [3.869, 1.94, 6.153], [7.738, 5.8, 6.159], [7.739, 1.938, 6.159], [5.801, 1.946, 7.529], [1.937, 5.791, 7.529], [5.8, 5.791, 7.53], [1.939, 1.946, 7.531], [1.946, -0.002, 8.874], [5.792, 7.738, 8.874], [5.808, 3.867, 8.93], [1.932, 3.869, 8.93], [-0.0, 7.738, 10.218], [3.87, -0.003, 10.265], [3.87, 3.867, 10.308], [0.001, 3.868, 10.325], [-0.002, 5.853, 11.615], [7.736, 1.883, 11.618], [3.882, 5.811, 11.645], [3.857, 1.922, 11.643], [1.929, 6.121, 13.441], [1.922, 1.576, 13.452], [5.808, 1.621, 13.445], [5.82, 6.164, 13.455], [7.744, 3.866, 14.896], [2.402, 3.053, 17.137], [0.795, 6.212, 17.164], [5.354, 4.657, 17.123], [6.973, 1.493, 17.166], [3.888, 7.722, 17.186], [1.578, 0.819, 19.606], [6.184, 6.892, 19.594], [3.066, 5.404, 19.606], [0.012, 3.859, 19.542], [4.704, 2.292, 19.6], [7.031, 1.515, 22.342], [3.887, 7.778, 22.35], [0.783, 6.139, 22.34], [5.37, 4.663, 22.342], [2.333, 3.084, 22.397]]}, "structure_relaxed_in_r2scan": {"lattice_angstrom": [[7.738, 0.0, 0.0], [0.0, 7.738, 0.0], [0.376, -2.748, 40.399]], "species": ["Pb", "Pb", "Pb", "Pb", "Pb", "Pb", "Pb", "Pb", "Pb", "Pb", "P", "P", "P", "P", "Al", "Al", "Al", "Al", "P", "P", "P", "P", "Al", "Al", "Al", "Al", "P", "P", "P", "P", "Al", "Al", "Al", "Al", "P", "P", "P", "P", "Al", "Al", "Al", "Al", "P", "P", "P", "P", "Al", "Al", "Al", "Al", "P", "P", "P", "P", "Al", "Al", "Al", "Al", "P", "P", "P", "P", "Al", "Al", "Al", "Al", "P", "P", "P", "P", "Al", "Al", "Al", "Al", "P", "P", "P", "P", "Pb", "Pb", "Pb", "Pb", "Pb", "Pb", "Pb", "Pb", "Pb", "Pb", "Pb", "Pb", "Pb", "Pb", "Pb", "Pb", "Pb", "Pb", "Pb", "Pb"], "cartesian_positions_angstrom": [[5.819, 1.974, -15.765], [7.313, 6.548, -15.855], [1.115, 3.376, -15.794], [4.335, 5.084, -15.856], [2.73, 0.468, -15.868], [1.917, 5.816, -13.507], [7.403, 3.901, -12.084], [4.188, 7.711, -12.082], [4.137, 3.87, -12.08], [7.444, 7.726, -12.061], [3.863, 1.918, -10.292], [0.018, 1.952, -10.298], [3.914, 5.796, -10.247], [7.689, 5.805, -10.235], [1.935, 5.804, -8.947], [1.938, 1.935, -8.927], [5.81, 1.934, -8.933], [5.8, 5.802, -8.849], [1.934, 7.736, -7.555], [1.936, 3.873, -7.555], [5.803, 0.018, -7.522], [5.804, 3.849, -7.521], [3.863, 3.866, -6.162], [3.862, 0.004, -6.163], [0.007, 3.866, -6.163], [0.006, 0.003, -6.162], [3.869, 5.804, -4.788], [3.869, 1.935, -4.788], [0.0, 5.804, -4.788], [0.0, 1.935, -4.788], [5.804, 1.935, -3.42], [5.804, 5.804, -3.42], [1.935, 1.935, -3.42], [1.935, 5.804, -3.42], [5.804, 3.869, -2.052], [5.804, 0.0, -2.052], [1.935, 3.869, -2.052], [1.935, 0.0, -2.052], [0.0, 0.0, -0.684], [0.0, 3.869, -0.684], [3.869, 0.0, -0.684], [3.869, 3.869, -0.684], [0.0, 1.935, 0.684], [0.0, 5.804, 0.684], [3.869, 1.935, 0.684], [3.869, 5.804, 0.684], [1.935, 5.804, 2.052], [1.935, 1.935, 2.052], [5.804, 5.804, 2.052], [5.804, 1.935, 2.052], [1.935, 0.0, 3.42], [1.935, 3.869, 3.42], [5.804, 0.0, 3.42], [5.804, 3.869, 3.42], [3.869, 3.869, 4.788], [3.869, 0.0, 4.788], [7.738, 3.869, 4.788], [7.738, 0.0, 4.788], [3.869, 5.799, 6.16], [3.87, 1.94, 6.16], [7.739, 5.802, 6.167], [7.74, 1.936, 6.168], [5.8, 1.943, 7.538], [1.94, 5.796, 7.538], [5.799, 5.795, 7.538], [1.941, 1.944, 7.539], [1.956, -0.0, 8.896], [5.783, 7.738, 8.895], [5.808, 3.869, 8.932], [1.933, 3.87, 8.934], [0.0, 7.743, 10.223], [3.87, -0.006, 10.31], [3.871, 3.866, 10.307], [0.001, 3.87, 10.325], [0.002, 5.856, 11.614], [7.739, 1.89, 11.621], [3.886, 5.788, 11.679], [3.858, 1.94, 11.671], [1.92, 6.093, 13.447], [1.913, 1.62, 13.466], [5.814, 1.657, 13.451], [5.837, 6.141, 13.463], [7.742, 3.885, 14.878], [2.42, 3.052, 17.233], [0.751, 6.21, 17.293], [5.34, 4.65, 17.268], [7.015, 1.529, 17.269], [3.868, 7.746, 17.237], [1.617, 0.805, 19.601], [6.146, 6.912, 19.556], [3.071, 5.412, 19.592], [0.018, 3.853, 19.566], [4.699, 2.275, 19.59], [7.015, 1.466, 22.238], [3.898, 7.759, 22.301], [0.744, 6.133, 22.248], [5.388, 4.688, 22.24], [2.323, 3.055, 22.271]]}}, {"contact_face": "(311)", "contact_strains_percent": [3.2, -6.6], "area_angstrom2": 59.9, "formula": "Al36P40Pb27", "electron_barrier_eV": 1.12, "hole_barrier_eV": 1.14, "interface_energy_J_per_m2": 0.82, "rough_electron_barriers_at_the_semiconductors_upper_and_lower_faces_from_the_field_in_its_middle_eV": [1.05, 1.19], "k_mesh": [4, 4, 1], "largest_force_eV_per_angstrom": 0.057, "relaxation_settled": true, "thickest_mixed_layer_angstrom": 0.0, "contact_atoms": 27, "contact_atoms_over_3.6_angstrom_from_the_semiconductors": 19, "structure_from_the_learned_potential": {"lattice_angstrom": [[7.738, 0.0, 0.0], [0.0, 7.738, 0.0], [3.859, -1.237, 41.958]], "species": ["Pb", "Pb", "Pb", "Pb", "Pb", "Pb", "Pb", "Pb", "Pb", "P", "P", "P", "P", "Al", "Al", "Al", "Al", "P", "P", "P", "P", "Al", "Al", "Al", "Al", "P", "P", "P", "P", "Al", "Al", "Al", "Al", "P", "P", "P", "P", "Al", "Al", "Al", "Al", "P", "P", "P", "P", "Al", "Al", "Al", "Al", "P", "P", "P", "P", "Al", "Al", "Al", "Al", "P", "P", "P", "P", "Al", "Al", "Al", "Al", "P", "P", "P", "P", "Al", "Al", "Al", "Al", "P", "P", "P", "P", "Al", "Al", "Al", "Al", "P", "P", "P", "P", "Pb", "Pb", "Pb", "Pb", "Pb", "Pb", "Pb", "Pb", "Pb", "Pb", "Pb", "Pb", "Pb", "Pb", "Pb", "Pb", "Pb", "Pb"], "cartesian_positions_angstrom": [[6.442, 6.025, -18.904], [3.674, 1.331, -18.232], [1.472, 3.838, -18.107], [3.771, 6.008, -17.029], [7.894, 1.105, -17.012], [1.54, 5.837, -14.762], [6.121, 5.811, -14.794], [2.329, 1.906, -14.777], [5.531, 1.914, -14.846], [1.93, 3.872, -13.013], [1.941, 7.744, -12.964], [5.798, 7.746, -13.005], [5.805, 3.856, -13.015], [-0.008, 0.044, -11.641], [3.877, 7.701, -11.63], [3.87, 3.898, -11.66], [-0.004, 3.838, -11.655], [3.87, 1.938, -10.298], [-0.002, 5.806, -10.305], [-0.003, 1.944, -10.243], [3.874, 5.793, -10.247], [5.79, 1.94, -8.896], [1.948, 1.936, -8.899], [5.82, 5.8, -8.898], [1.922, 5.802, -8.904], [5.805, 3.871, -7.522], [5.803, 0.0, -7.531], [1.934, 3.87, -7.528], [1.935, -0.001, -7.531], [3.869, 3.872, -6.157], [3.869, -0.002, -6.159], [0.002, 3.868, -6.156], [0.0, 0.002, -6.159], [3.869, 5.804, -4.788], [3.869, 1.935, -4.788], [0.0, 5.804, -4.788], [0.0, 1.935, -4.788], [5.804, 1.935, -3.42], [5.804, 5.804, -3.42], [1.935, 1.935, -3.42], [1.935, 5.804, -3.42], [5.804, 3.869, -2.052], [5.804, 0.0, -2.052], [1.935, 3.869, -2.052], [1.935, 0.0, -2.052], [0.0, 0.0, -0.684], [0.0, 3.869, -0.684], [3.869, 0.0, -0.684], [3.869, 3.869, -0.684], [0.0, 1.935, 0.684], [0.0, 5.804, 0.684], [3.869, 1.935, 0.684], [3.869, 5.804, 0.684], [1.935, 5.804, 2.052], [1.935, 1.935, 2.052], [5.804, 5.804, 2.052], [5.804, 1.935, 2.052], [1.935, 0.0, 3.42], [1.935, 3.869, 3.42], [5.804, 0.0, 3.42], [5.804, 3.869, 3.42], [3.869, 3.869, 4.788], [3.869, 0.0, 4.788], [7.738, 3.869, 4.788], [7.738, 0.0, 4.788], [3.866, 5.808, 6.156], [3.867, 1.93, 6.158], [7.739, 5.808, 6.159], [7.74, 1.93, 6.16], [5.801, 5.812, 7.524], [5.803, 1.927, 7.526], [1.936, 5.811, 7.53], [1.936, 1.925, 7.534], [5.799, 3.87, 8.878], [1.937, 3.869, 8.888], [5.803, -0.001, 8.92], [1.936, 7.735, 8.931], [3.873, 3.869, 10.253], [7.734, 3.868, 10.24], [3.876, -0.003, 10.308], [7.733, 7.732, 10.305], [3.887, 5.784, 11.64], [7.722, 1.954, 11.612], [3.871, 1.951, 11.639], [7.733, 5.776, 11.634], [1.922, 2.301, 13.4], [1.94, 5.452, 13.406], [5.815, 5.459, 13.435], [5.804, 2.317, 13.413], [1.492, -0.019, 15.582], [6.078, 7.801, 15.601], [1.351, 4.818, 17.449], [3.519, 2.54, 16.602], [3.809, 7.105, 17.836], [6.322, 2.42, 18.224], [1.532, 1.499, 18.953], [6.386, 5.539, 19.18], [3.544, 3.881, 19.877], [5.276, 0.843, 20.878], [9.144, 6.404, 20.434], [2.515, 1.522, 22.39], [5.545, 5.731, 22.362], [7.558, 3.262, 21.42]]}, "structure_relaxed_in_r2scan": {"lattice_angstrom": [[7.738, 0.0, 0.0], [0.0, 7.738, 0.0], [3.883, -1.168, 41.948]], "species": ["Pb", "Pb", "Pb", "Pb", "Pb", "Pb", "Pb", "Pb", "Pb", "P", "P", "P", "P", "Al", "Al", "Al", "Al", "P", "P", "P", "P", "Al", "Al", "Al", "Al", "P", "P", "P", "P", "Al", "Al", "Al", "Al", "P", "P", "P", "P", "Al", "Al", "Al", "Al", "P", "P", "P", "P", "Al", "Al", "Al", "Al", "P", "P", "P", "P", "Al", "Al", "Al", "Al", "P", "P", "P", "P", "Al", "Al", "Al", "Al", "P", "P", "P", "P", "Al", "Al", "Al", "Al", "P", "P", "P", "P", "Al", "Al", "Al", "Al", "P", "P", "P", "P", "Pb", "Pb", "Pb", "Pb", "Pb", "Pb", "Pb", "Pb", "Pb", "Pb", "Pb", "Pb", "Pb", "Pb", "Pb", "Pb", "Pb", "Pb"], "cartesian_positions_angstrom": [[6.332, 6.054, -18.9], [3.643, 1.281, -18.552], [1.611, 3.793, -18.165], [3.651, 6.08, -17.112], [7.98, 1.166, -17.019], [1.531, 5.863, -14.772], [6.052, 5.814, -14.827], [2.37, 1.914, -14.753], [5.596, 1.913, -14.835], [1.922, 3.888, -13.029], [1.941, 7.747, -12.958], [5.797, 7.734, -13.008], [5.802, 3.861, -13.033], [-0.01, 0.035, -11.646], [3.879, 7.703, -11.635], [3.864, 3.896, -11.679], [-0.009, 3.843, -11.669], [3.866, 1.941, -10.305], [-0.005, 5.802, -10.304], [-0.008, 1.945, -10.257], [3.875, 5.788, -10.255], [5.785, 1.942, -8.906], [1.943, 1.937, -8.911], [5.817, 5.798, -8.903], [1.921, 5.8, -8.912], [5.803, 3.869, -7.526], [5.802, 0.002, -7.537], [1.933, 3.868, -7.534], [1.933, -0.001, -7.539], [3.866, 3.871, -6.161], [3.867, -0.002, -6.164], [0.001, 3.867, -6.16], [-0.001, 0.002, -6.165], [3.869, 5.804, -4.788], [3.869, 1.935, -4.788], [0.0, 5.804, -4.788], [0.0, 1.935, -4.788], [5.804, 1.935, -3.42], [5.804, 5.804, -3.42], [1.935, 1.935, -3.42], [1.935, 5.804, -3.42], [5.804, 3.869, -2.052], [5.804, 0.0, -2.052], [1.935, 3.869, -2.052], [1.935, 0.0, -2.052], [0.0, 0.0, -0.684], [0.0, 3.869, -0.684], [3.869, 0.0, -0.684], [3.869, 3.869, -0.684], [0.0, 1.935, 0.684], [0.0, 5.804, 0.684], [3.869, 1.935, 0.684], [3.869, 5.804, 0.684], [1.935, 5.804, 2.052], [1.935, 1.935, 2.052], [5.804, 5.804, 2.052], [5.804, 1.935, 2.052], [1.935, 0.0, 3.42], [1.935, 3.869, 3.42], [5.804, 0.0, 3.42], [5.804, 3.869, 3.42], [3.869, 3.869, 4.788], [3.869, 0.0, 4.788], [7.738, 3.869, 4.788], [7.738, 0.0, 4.788], [3.866, 5.806, 6.164], [3.867, 1.93, 6.166], [7.739, 5.806, 6.166], [7.741, 1.931, 6.165], [5.801, 5.806, 7.534], [5.805, 1.926, 7.534], [1.934, 5.806, 7.543], [1.935, 1.925, 7.544], [5.802, 3.866, 8.895], [1.935, 3.865, 8.908], [5.803, -0.004, 8.924], [1.935, 7.734, 8.94], [3.874, 3.862, 10.275], [7.731, 3.871, 10.27], [3.877, -0.007, 10.31], [7.73, 7.726, 10.312], [3.889, 5.784, 11.643], [7.705, 1.946, 11.632], [3.881, 1.938, 11.649], [7.734, 5.781, 11.652], [1.917, 2.255, 13.391], [1.949, 5.46, 13.412], [5.807, 5.464, 13.441], [5.798, 2.269, 13.449], [1.536, -0.03, 15.663], [6.108, 7.716, 15.688], [1.522, 4.941, 17.406], [3.485, 2.573, 16.674], [3.829, 7.133, 18.031], [6.311, 2.353, 18.196], [1.526, 1.52, 19.042], [6.466, 5.481, 18.852], [3.564, 3.947, 19.876], [5.202, 0.862, 20.882], [8.983, 6.481, 20.517], [2.552, 1.715, 22.419], [5.468, 5.673, 22.179], [7.52, 3.282, 21.283]]}}, {"contact_face": "(110)", "contact_strains_percent": [3.9, -2.1], "area_angstrom2": 89.8, "formula": "Al50P54Pb42", "electron_barrier_eV": 0.61, "hole_barrier_eV": 1.64, "interface_energy_J_per_m2": 1.0, "rough_electron_barriers_at_the_semiconductors_upper_and_lower_faces_from_the_field_in_its_middle_eV": [1.21, 0.02], "depth_of_the_deepest_atom_whose_bonding_differs_from_the_bulks_angstrom": 4.1, "k_mesh": [4, 4, 1], "largest_force_eV_per_angstrom": 0.079, "relaxation_settled": true, "thickest_mixed_layer_angstrom": 0.0, "contact_atoms": 42, "contact_atoms_over_3.6_angstrom_from_the_semiconductors": 29, "structure_from_the_learned_potential": {"lattice_angstrom": [[3.869, 7.738, 0.0], [-7.738, 7.738, 0.0], [-4.338, 0.311, 39.475]], "species": ["Pb", "Pb", "Pb", "Pb", "Pb", "Pb", "Pb", "Pb", "Pb", "Pb", "Pb", "Al", "P", "P", "P", "P", "P", "P", "Al", "Al", "Al", "Al", "Al", "Al", "Al", "P", "P", "P", "P", "P", "P", "Al", "Al", "Al", "Al", "Al", "Al", "P", "P", "P", "P", "P", "P", "Al", "Al", "Al", "Al", "Al", "Al", "P", "P", "P", "P", "P", "P", "Al", "Al", "Al", "Al", "Al", "Al", "P", "P", "P", "P", "P", "P", "Al", "Al", "Al", "Al", "Al", "Al", "P", "P", "P", "P", "P", "P", "Al", "Al", "Al", "Al", "Al", "Al", "P", "P", "P", "P", "P", "P", "Al", "Al", "Al", "Al", "Al", "Al", "P", "P", "P", "P", "P", "P", "Al", "Al", "Al", "Al", "Al", "Al", "P", "P", "P", "P", "P", "P", "Pb", "Pb", "Pb", "Pb", "Pb", "Pb", "Pb", "Pb", "Pb", "Pb", "Pb", "Pb", "Pb", "Pb", "Pb", "Pb", "Pb", "Pb", "Pb", "Pb", "Pb", "Pb", "Pb", "Pb", "Pb", "Pb", "Pb", "Pb", "Pb", "Pb", "Pb"], "cartesian_positions_angstrom": [[-1.153, 10.24, -15.175], [-4.193, 9.028, -15.211], [1.306, 5.929, -14.964], [-7.168, 7.425, -14.69], [-1.809, 4.238, -14.361], [1.858, 8.794, -13.185], [-0.944, 7.232, -12.723], [-0.455, 11.626, -12.258], [-3.821, 11.609, -12.222], [-4.377, 7.741, -12.258], [0.544, 3.854, -12.133], [-7.35, 7.752, -11.688], [0.014, 5.899, -10.429], [0.066, 1.9, -10.305], [-3.861, 13.587, -10.342], [-3.909, 9.642, -10.348], [-0.013, 9.6, -10.292], [-3.879, 5.836, -10.159], [-0.016, 11.558, -9.071], [2.009, 9.542, -8.978], [-2.02, 9.519, -8.982], [1.914, 5.87, -9.028], [-1.807, 5.861, -8.971], [-5.777, 9.688, -8.926], [-5.891, 5.915, -8.887], [-1.942, 3.842, -7.593], [-1.941, 11.577, -7.578], [1.925, 3.922, -7.604], [1.944, 7.709, -7.525], [-1.923, 7.704, -7.5], [-5.81, 7.791, -7.489], [-0.003, 0.003, -6.144], [0.048, 3.87, -6.149], [0.017, 7.743, -6.155], [-0.005, 11.604, -6.101], [-3.871, 7.732, -6.15], [-3.934, 11.612, -6.147], [0.0, 1.935, -4.788], [0.0, 5.804, -4.788], [0.0, 9.673, -4.788], [-3.869, 5.804, -4.788], [-3.869, 9.673, -4.788], [-3.869, 13.542, -4.788], [-5.804, 5.804, -3.42], [-5.804, 9.673, -3.42], [1.935, 5.804, -3.42], [1.935, 9.673, -3.42], [-1.935, 5.804, -3.42], [-1.935, 9.673, -3.42], [-5.804, 7.738, -2.052], [-5.804, 11.608, -2.052], [1.935, 7.738, -2.052], [-1.935, 3.869, -2.052], [-1.935, 7.738, -2.052], [-1.935, 11.608, -2.052], [0.0, 11.608, -0.684], [-3.869, 7.738, -0.684], [-3.869, 11.608, -0.684], [0.0, 0.0, -0.684], [0.0, 3.869, -0.684], [0.0, 7.738, -0.684], [-3.869, 5.804, 0.684], [-3.869, 9.673, 0.684], [-3.869, 13.542, 0.684], [0.0, 1.935, 0.684], [0.0, 5.804, 0.684], [0.0, 9.673, 0.684], [1.935, 9.673, 2.052], [-1.935, 5.804, 2.052], [-1.935, 9.673, 2.052], [-1.935, 13.542, 2.052], [-5.804, 9.673, 2.052], [1.935, 5.804, 2.052], [-1.935, 3.869, 3.42], [-1.935, 7.738, 3.42], [-1.935, 11.608, 3.42], [-5.804, 7.738, 3.42], [-5.804, 11.608, 3.42], [1.935, 7.738, 3.42], [0.0, 0.0, 4.788], [0.0, 3.869, 4.788], [0.0, 7.738, 4.788], [-3.869, 3.869, 4.788], [-3.869, 7.738, 4.788], [-3.869, 11.608, 4.788], [0.005, 1.934, 6.151], [-0.0, 5.809, 6.158], [-0.0, 9.668, 6.158], [-3.874, 5.804, 6.151], [-3.868, 9.678, 6.161], [-3.869, 13.536, 6.16], [1.941, 9.66, 7.521], [-1.941, 5.817, 7.521], [-5.806, 9.684, 7.532], [-1.933, 13.528, 7.533], [1.934, 5.802, 7.535], [-1.933, 9.674, 7.537], [-1.935, 3.869, 8.867], [-5.805, 7.737, 8.886], [1.968, 7.736, 8.909], [-1.966, 7.739, 8.912], [1.896, 3.874, 8.919], [-1.897, 11.601, 8.922], [0.003, 7.738, 10.229], [-3.872, 11.606, 10.234], [-0.062, 3.864, 10.3], [-3.806, 3.87, 10.3], [-7.694, 7.755, 10.303], [-3.913, 7.721, 10.301], [-0.069, 5.833, 11.605], [0.081, 9.64, 11.606], [-3.788, 13.52, 11.6], [-3.959, 9.691, 11.599], [-0.035, 1.943, 11.69], [-3.836, 5.795, 11.687], [1.947, 5.692, 13.315], [-1.943, 9.784, 13.303], [-1.902, 13.069, 13.456], [-5.84, 10.134, 13.467], [-1.91, 6.384, 13.473], [1.918, 9.094, 13.487], [-5.886, 7.7, 15.761], [-0.576, 4.588, 15.974], [0.405, 10.777, 16.039], [-2.888, 9.156, 16.345], [2.735, 6.201, 16.425], [-0.837, 1.59, 17.554], [-3.206, 6.053, 17.558], [-5.565, 10.823, 17.592], [-0.09, 7.689, 17.595], [-2.361, 12.274, 17.716], [-0.45, 4.622, 19.463], [-2.776, 9.22, 19.581], [2.674, 6.114, 19.719], [0.348, 10.757, 19.488], [-5.856, 7.651, 19.43], [-0.029, 7.714, 21.064], [-2.37, 12.303, 21.14], [-0.839, 1.507, 20.998], [-3.142, 6.128, 21.091], [-5.492, 10.736, 21.025], [0.326, 10.804, 23.056], [-5.795, 7.551, 22.924], [-0.371, 4.682, 22.95], [-2.658, 9.231, 23.015], [2.792, 6.025, 23.17]]}, "structure_relaxed_in_r2scan": {"lattice_angstrom": [[3.869, 7.738, 0.0], [-7.738, 7.738, 0.0], [-4.384, 0.311, 39.563]], "species": ["Pb", "Pb", "Pb", "Pb", "Pb", "Pb", "Pb", "Pb", "Pb", "Pb", "Pb", "Al", "P", "P", "P", "P", "P", "P", "Al", "Al", "Al", "Al", "Al", "Al", "Al", "P", "P", "P", "P", "P", "P", "Al", "Al", "Al", "Al", "Al", "Al", "P", "P", "P", "P", "P", "P", "Al", "Al", "Al", "Al", "Al", "Al", "P", "P", "P", "P", "P", "P", "Al", "Al", "Al", "Al", "Al", "Al", "P", "P", "P", "P", "P", "P", "Al", "Al", "Al", "Al", "Al", "Al", "P", "P", "P", "P", "P", "P", "Al", "Al", "Al", "Al", "Al", "Al", "P", "P", "P", "P", "P", "P", "Al", "Al", "Al", "Al", "Al", "Al", "P", "P", "P", "P", "P", "P", "Al", "Al", "Al", "Al", "Al", "Al", "P", "P", "P", "P", "P", "P", "Pb", "Pb", "Pb", "Pb", "Pb", "Pb", "Pb", "Pb", "Pb", "Pb", "Pb", "Pb", "Pb", "Pb", "Pb", "Pb", "Pb", "Pb", "Pb", "Pb", "Pb", "Pb", "Pb", "Pb", "Pb", "Pb", "Pb", "Pb", "Pb", "Pb", "Pb"], "cartesian_positions_angstrom": [[-1.135, 10.166, -15.207], [-4.141, 8.996, -15.224], [1.326, 5.943, -14.964], [-7.159, 7.45, -14.688], [-1.728, 4.252, -14.404], [1.738, 8.775, -13.216], [-1.016, 7.147, -12.82], [-0.388, 11.614, -12.317], [-3.809, 11.632, -12.232], [-4.401, 7.754, -12.234], [0.552, 3.864, -12.116], [-7.39, 7.754, -11.679], [0.01, 5.928, -10.419], [0.042, 1.899, -10.294], [-3.86, 13.591, -10.324], [-3.903, 9.661, -10.331], [-0.008, 9.596, -10.268], [-3.872, 5.83, -10.165], [-0.015, 11.554, -9.082], [1.997, 9.536, -8.974], [-2.011, 9.517, -8.993], [1.902, 5.868, -9.032], [-1.806, 5.869, -8.982], [-5.784, 9.692, -8.94], [-5.881, 5.921, -8.903], [-1.94, 3.845, -7.584], [-1.946, 11.584, -7.575], [1.925, 3.921, -7.599], [1.946, 7.706, -7.516], [-1.924, 7.706, -7.495], [-5.804, 7.792, -7.492], [0.0, 0.003, -6.155], [0.058, 3.87, -6.153], [0.018, 7.74, -6.162], [-0.007, 11.606, -6.108], [-3.871, 7.733, -6.157], [-3.941, 11.612, -6.152], [0.0, 1.935, -4.788], [0.0, 5.804, -4.788], [0.0, 9.673, -4.788], [-3.869, 5.804, -4.788], [-3.869, 9.673, -4.788], [-3.869, 13.542, -4.788], [-5.804, 5.804, -3.42], [-5.804, 9.673, -3.42], [1.935, 5.804, -3.42], [1.935, 9.673, -3.42], [-1.935, 5.804, -3.42], [-1.935, 9.673, -3.42], [-5.804, 7.738, -2.052], [-5.804, 11.608, -2.052], [1.935, 7.738, -2.052], [-1.935, 3.869, -2.052], [-1.935, 7.738, -2.052], [-1.935, 11.608, -2.052], [0.0, 11.608, -0.684], [-3.869, 7.738, -0.684], [-3.869, 11.608, -0.684], [0.0, 0.0, -0.684], [0.0, 3.869, -0.684], [0.0, 7.738, -0.684], [-3.869, 5.804, 0.684], [-3.869, 9.673, 0.684], [-3.869, 13.542, 0.684], [0.0, 1.935, 0.684], [0.0, 5.804, 0.684], [0.0, 9.673, 0.684], [1.935, 9.673, 2.052], [-1.935, 5.804, 2.052], [-1.935, 9.673, 2.052], [-1.935, 13.542, 2.052], [-5.804, 9.673, 2.052], [1.935, 5.804, 2.052], [-1.935, 3.869, 3.42], [-1.935, 7.738, 3.42], [-1.935, 11.608, 3.42], [-5.804, 7.738, 3.42], [-5.804, 11.608, 3.42], [1.935, 7.738, 3.42], [0.0, 0.0, 4.788], [0.0, 3.869, 4.788], [0.0, 7.738, 4.788], [-3.869, 3.869, 4.788], [-3.869, 7.738, 4.788], [-3.869, 11.608, 4.788], [0.006, 1.934, 6.145], [0.003, 5.809, 6.148], [-0.002, 9.667, 6.15], [-3.875, 5.804, 6.145], [-3.866, 9.678, 6.153], [-3.87, 13.536, 6.152], [1.94, 9.656, 7.518], [-1.938, 5.817, 7.517], [-5.802, 9.684, 7.533], [-1.936, 13.528, 7.533], [1.934, 5.797, 7.536], [-1.933, 9.674, 7.538], [-1.933, 3.868, 8.845], [-5.805, 7.736, 8.874], [1.973, 7.732, 8.894], [-1.968, 7.737, 8.895], [1.898, 3.87, 8.91], [-1.898, 11.602, 8.909], [0.004, 7.734, 10.211], [-3.869, 11.604, 10.236], [-0.065, 3.85, 10.29], [-3.803, 3.882, 10.285], [-7.695, 7.753, 10.3], [-3.912, 7.715, 10.293], [-0.087, 5.824, 11.564], [0.097, 9.647, 11.557], [-3.773, 13.521, 11.584], [-3.965, 9.682, 11.573], [-0.042, 1.936, 11.679], [-3.833, 5.794, 11.67], [1.928, 5.668, 13.259], [-1.922, 9.792, 13.24], [-1.896, 13.091, 13.46], [-5.835, 10.118, 13.453], [-1.908, 6.418, 13.448], [1.902, 9.052, 13.459], [-5.869, 7.728, 15.818], [-0.548, 4.642, 15.991], [0.397, 10.772, 16.082], [-2.84, 9.191, 16.334], [2.741, 6.224, 16.393], [-0.81, 1.605, 17.537], [-3.214, 6.101, 17.498], [-5.561, 10.901, 17.522], [-0.085, 7.642, 17.503], [-2.353, 12.258, 17.661], [-0.463, 4.63, 19.56], [-2.844, 9.26, 19.58], [2.676, 6.134, 19.709], [0.358, 10.745, 19.519], [-5.835, 7.612, 19.473], [-0.053, 7.719, 21.038], [-2.379, 12.25, 21.146], [-0.849, 1.497, 21.05], [-3.156, 6.156, 21.23], [-5.462, 10.707, 21.099], [0.367, 10.842, 23.042], [-5.881, 7.523, 22.92], [-0.374, 4.694, 23.066], [-2.583, 9.202, 23.099], [2.74, 6.006, 23.316]]}}], "notes_on_the_results": {"notes": ["in cells 1, 2 and 3 the two interfaces together are rich in the semiconductor's anions, as the search could choose among a face's endings and add atoms; a real contact with fewer to draw on could have another barrier", "at electron barriers under 0.04 eV the Fermi level is inside r²SCAN's own conduction band, whose electrons may hold the barrier up", "the search could add or remove atoms at the chemical potentials given, as if from a reservoir, and the interface energy includes what that gained; had the two crystals been their only source, with pure elements left over, the same cells would give 1.25 J/m², or less if those elements reacted in turn", "in cell 2 the thin contact has sheared, changed its structure or lost its order, as most atoms in its middle have left its crystal's sites, and the interface energy includes what that gained"]}, "run_times": ["structure search with the learned potential PET-MAD, 3 runs (98 to 146 atoms): 432 to 758 s each on 16 vCPUs (AMD EPYC).", "r²SCAN relaxation in our DFT code, 3 runs (98 to 146 atoms): 65 to 115 s each on 16 vCPUs (AMD EPYC).", "r²SCAN single point in our DFT code (98 atoms): 212 s on 16 vCPUs (AMD EPYC).", "r²SCAN single point in our DFT code, 2 runs (103 to 146 atoms): 69 to 171 s each on 16 vCPUs (AMD EPYC)."]}